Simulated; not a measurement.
{"formula": "NiPt", "space_group": "Pmma", "property": "magnetic ground state among collinear orders", "method": {"name": "r²SCAN", "program": "dft", "known_error": "On metals of V to Ni other than oxides and halides in our tests, it told rightly whether a magnet has a net moment or is an antiferromagnet in 82 of 96, made strong magnets' net moments 14% too large on average, and gave moments to 13 of 22 that have no magnetic order. Its competing phases and elements may have used one too. Put on one zero, their energies agreed within 0.13 meV per atom in nine of ten, but about one magnetic run in fifty ended in another state."}, "notes": ["The moments are spins alone, and a site's is that within a sphere whose radius is about 0.4 of its atom's shortest bond.", "The values with spin–orbit coupling rest on a further run, with no atom moved and the spins started along c. All the others leave it out.", "Moments that are too large can reverse the polarisation's sign, as they do in iron.", "In our tests r²SCAN made most magnetic metals' net moments too large, a few by over half. A weak moment can be several times too large, and even a large one may not be real."], "caution": "Some of these results are doubtful; see the notes after them.", "values": {"magnetic_order": "ferromagnetic", "kind_of_order_is_decided_in_this_method": true, "net_moment_μB_per_formula_unit": 1.36, "magnetisation_T": 0.6, "site_moments_μB": {"Ni": 1.0, "Pt": 0.43}, "spin_polarisation_at_fermi_level_percent": -65, "with_spin_orbit": {"sizes_of_spin_moments_μB": {"Ni": 0.96, "Pt": 0.41}, "net_spin_moment_μB_per_formula_unit": 1.29}, "without_it_on_the_same_k_points": {"sizes_of_spin_moments_μB": {"Ni": 0.99, "Pt": 0.43}, "net_spin_moment_μB_per_formula_unit": 1.33}, "list_of_orders": [{"order": "parallel spins", "energy_meV_per_magnetic_atom": 0}, {"order": "spins opposed in all of the Ni–Ni pairs at 2.73 Å and all at 4.46 Å (no moment on Pt)", "energy_meV_per_magnetic_atom": 53}, {"order": "spins opposed in half of the Ni–Ni pairs at 2.73 Å and 2/3 at 4.46 Å (no moment on Pt)", "energy_meV_per_magnetic_atom": 55}]}, "measured": ["Measured on Ni0.5Pt0.5 (alloy, Fm-3m): ordered moment 0.28 μB (for Ni, magnetic diffuse neutron scattering).", "Measured on Ni0.5Pt0.5 (alloy, Fm-3m): ordered moment 0.17 μB (for Pt, magnetic diffuse neutron scattering).", "Measured on NiPt (disordered, Fm-3m): saturation moment per atom 0.25 μB (disordered, vibrating sample magnetometer).", "Measured on Ni0.5Pt0.5 (alloy, Fm-3m): saturation moment per atom 0.22 μB (average moment per atom)."], "structure": {"cell": {"a": 4.314, "b": 2.732, "c": 4.468}, "sites": [["Ni", "2e", 0.25, 0, 0.188], ["Pt", "2f", 0.25, 0.5, 0.6941]], "relaxed_in": "r²SCAN", "starting_structure": "a calculated one from the Alexandria database"}, "ground_state": {"method": "r²SCAN", "program": "dft", "energy_above_hull_meV_per_atom": 38}, "notes_on_the_results": {"notes": ["By their coarse meshes of k-points, the list's energies can be several meV off.", "The polarisation is averaged over about 0.1 eV, and is negative since it favours the minority spin.", "The crystal lies 38 meV per atom above another structure of this formula, one from the Materials Project in space group P4/mmm.", "This is the lowest state found from 23 collinear starts. The list's distances and energies, per Ni, are from rougher runs with fewer k-points, on the structure relaxed from parallel spins. With the two compared states relaxed and with the full k-points, the best other state lies 43 meV per Ni higher. The list leaves out further states, from +63 up."]}}